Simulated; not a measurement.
{"subject": "Diffusion of one Mn adatom on Pt(111) under 1.5% of biaxial tension", "series": ["Adatoms on Pt(111) under 1.5% of biaxial tension, in which the adatom changes", "Mn adatoms on Pt(111), under strain, in which the biaxial strain changes"], "substrate": "The cell has Pt₆₄ and one adatom, in 11.25 × 11.25 Å at 60°, and is 22.3 Å high. It was cut from the fcc crystal (a = 3.918 Å in PBEsol), with close-packed rows along x, and its lowest 32 atoms are held. The clean slab was relaxed in each semilocal method, also from one random shake, which found nothing lower by over 0.02 eV. No other reconstruction was tried, whatever the real face does.", "method": {"PBEsol": "Plane-wave PAW in the DFT code, with a cutoff of 420 eV (the middle of a smooth one), 3 × 3 k-points centred on Γ, Gaussian smearing of 0.15 eV extrapolated to zero, and a dipole correction. Spin is collinear, with a free moment. Each site and saddle is converged to 0.03 eV/Å on DFT's own forces, and each saddle's DFT curvature along its path is negative or nearly zero, unless a doubt says otherwise. Forces had an SCF tolerance of 1e-6 eV an atom, which is looser than the default. Each energy had the default, and the program's search for lower electronic states. In a magnetic slab that search keeps the order of the slab's moments.", "r²SCAN+rVV10": "Converged in the same way at its own lattice constant (+0.2%), with a cutoff of 570 eV. Its points began at PBEsol's, and it had no search of its own for other sites or paths.", "RPBE": "Converged in the same way at its own lattice constant (+1.9%), with a cutoff of 420 eV. Its points began at PBEsol's, and it had no search of its own for other sites or paths.", "search": "The learned potential PET-OMat-S v1.0.0, corrected to this case's 12 PBEsol points, proposed the structures. From 6 unlike places it found 2 sites and traced 1 path between sites, and 4 exchanges with one surface atom, of which DFT followed the lowest if it came within about 0.6 eV of the hops. Every energy here is DFT's, but which sites a saddle joins, and the stability of each point in other directions, rest on that corrected potential. An exchange that DFT didn't follow can still end far below the adatom's lowest site.", "left_out": "The energies have no zero-point or thermal part, and no spin–orbit coupling. The cell is neutral, and the surface has no defects but those named."}, "known_errors": ["No measurement on a strained, capped, alloyed or partly covered metal was compared. Against 87 measured barriers on flat faces, mostly of metals, r²SCAN+rVV10's median error is 26% (0.08 eV), more often too high than too low, which misses our mark of 20%. Between cases that share an adatom or a substrate and differ by over 0.1 eV, it has the right order in 169 of 186 pairs, with a mean error of 47% of the mean difference. The measurements have errors too, and those of different laboratories sometimes differ severalfold. On the 67 that all three have, the median errors are 25% in r²SCAN+rVV10, 26% in PBEsol and 19% in RPBE.", "Against 26 measured adsorption energies of metal atoms, nearly all on metals, r²SCAN+rVV10's median error is 26% (0.53 eV; always guessing the measured median gives 15%), and it binds too strongly in 21. That misses our mark of 10%.", "A harder search from other starts, begun on another potential, was made for 24 random cases of this sort. It changed none of 31 barriers by over 0.03 eV, and 2 more had a value in only one of the searches. Rearranged structures are only met by chance, and it met one over 0.1 eV below the usual search's lowest in 1 of those cases. In one its lowest site was 1.6 eV (20%) higher.", "In 15 random cases on flat metals, two more layers with a finer k-mesh and more vacuum changed barriers by a mean of 0.01 eV (2% of their mean size) and at most 0.03 eV, and adsorption energies by a mean of 0.04 eV (1% or less of their mean size) and at most 0.14 eV. In 1 case the larger cell gave no barrier. In one more the two cells' lowest sites were unlike structures, 2.8 eV apart.", "In 11 random cases on flat metals, a wider cell changed barriers by a mean of 0.01 eV (3% of their mean size) and at most 0.07 eV, and adsorption energies by a mean of 0.04 eV (1% of their mean size) and at most 0.11 eV. In one more the two cells' lowest sites were unlike structures, 1.1 eV apart."], "meanings": "An adsorption energy is from the clean slab and the free atom, and is negative where the atom binds. A barrier for hopping is the highest saddle on the lowest route that was found from the adatom's lowest site to a copy of it, less that site's energy. A structure counts as rearranged, and not as a site, if an atom of the slab has left its place, or if the adatom lies over 2 Å below where it would touch the slab from above (by covalent radii).", "doubts": ["Some of these results are doubtful; see the notes after them."], "energies_eV": {"barrier for hopping, in the easiest direction": {"PBEsol": 0.157, "r²SCAN+rVV10": 0.149, "RPBE": 0.137}, "adsorption energy": {"PBEsol": -4.427, "r²SCAN+rVV10": -4.301, "RPBE": -3.58}}, "agreement_between_methods": ["The barrier for hopping spans 0.020 eV among these 3 methods, or 14% of their mean size.", "The adsorption energy spans 0.847 eV among these 3 methods, or 21% of their mean size.", "They agree on the sign of each energy that more than one of them gives."], "rates_per_second": {"about": "At 25, 100, 250 and 400 °C, for crossing one copy of that saddle from the site that its barrier counts from, by transition-state theory with no tunnelling or recrossing. Every method takes PBEsol's prefactors, which treat the adatom alone, on a held slab, as a quantum harmonic oscillator. The prefactors haven't been checked against measurements, and an error of 0.1 eV in a barrier changes a rate 49-fold at 25 °C and 5.6-fold at 400 °C.", "hopping, in the easiest direction": {"prefactor": "2.7e12, 2.7e12, 2.7e12, 2.7e12 (from vibrations of 3.7, 3.7 and 6.5 THz at the site, and 5.2 and 6.5 THz across the saddle)", "note": "The barrier is under 3 kT from 400 °C in PBEsol, r²SCAN+rVV10 and RPBE. The motion is then no longer by separate hops, and the rate is only a scale.", "PBEsol": "5.9e9, 2.0e10, 8.2e10, 1.8e11", "r²SCAN+rVV10": "8.1e9, 2.6e10, 9.8e10, 2.0e11", "RPBE": "1.3e10, 3.8e10, 1.3e11, 2.5e11", "fastest_over_slowest": "2.2, 1.9, 1.6, 1.4"}}, "routes_in_PBEsol": {"barrier for hopping, in the easiest direction": "Routes of this height span the whole plane. On the corrected potential one of them has 2 moves, of 1.6 and 1.6 Å, and advances by (-1.4, 2.4) Å."}, "sites_and_saddles_in_PBEsol": {"lowest site": {"place": "an hcp hollow (above an atom of the second layer)", "nearest_neighbours_A": "3 Pt at 2.47", "height_over_the_clean_slab's_outermost_atom_A": 1.81, "most_displaced_atom_of_the_slab": "Pt, by 0.11 Å", "adatom's_Bader_charge_e": 0.82, "adatom's_Hirshfeld_moment_muB": 4.3, "cell's_moment_muB": 4.23, "change_in_the_work_function_eV": -0.79, "atoms_around_the_adatom_A": "Mn 0.00 0.00 0.00; Pt 1.49 0.86 -1.77; Pt 0.00 -1.73 -1.77; Pt -1.50 0.86 -1.77; Pt 2.82 -1.63 -1.80; Pt 0.00 3.26 -1.80; Pt -2.82 -1.63 -1.80; Pt 0.00 0.00 -3.98"}, "saddle of the hop": {"energy_over_the_lowest_site_eV": 0.157, "place": "a bridge", "nearest_neighbours_A": "2 Pt at 2.40", "height_over_the_clean_slab's_outermost_atom_A": 1.81, "most_displaced_atom_of_the_slab": "Pt, by 0.17 Å", "adatom's_Bader_charge_e": 0.82, "adatom's_Hirshfeld_moment_muB": 4.3, "cell's_moment_muB": 4.06, "change_in_the_work_function_eV": -0.8, "adatom's_rough_share_of_the_motion_along_the_path": 0.94, "atoms_around_the_adatom_A": "Mn 0.00 0.00 0.00; Pt 1.58 -0.02 -1.80; Pt -1.58 -0.02 -1.80; Pt 0.00 2.35 -1.72; Pt 0.00 -2.42 -1.73; Pt 0.00 -0.83 -3.99; Pt 2.84 2.43 -1.80; Pt -2.84 2.43 -1.80; Pt 2.84 -2.49 -1.80; Pt -2.84 -2.49 -1.80"}, "other site 1": {"energy_over_the_lowest_site_eV": 0.018, "place": "an fcc hollow (above no atom of the second layer)", "nearest_neighbours_A": "3 Pt at 2.46", "height_over_the_clean_slab's_outermost_atom_A": 1.83, "most_displaced_atom_of_the_slab": "Pt, by 0.11 Å", "adatom's_Bader_charge_e": 0.82, "adatom's_Hirshfeld_moment_muB": 4.24, "cell's_moment_muB": 3.88, "change_in_the_work_function_eV": -0.81, "atoms_around_the_adatom_A": "Mn 0.00 0.00 0.00; Pt 1.48 -0.86 -1.77; Pt 0.00 1.71 -1.77; Pt -1.48 -0.86 -1.77; Pt 2.82 1.63 -1.81; Pt 0.00 -3.26 -1.81; Pt -2.82 1.63 -1.81"}}, "clean_surface": {"work_function_eV": {"PBEsol": 5.78, "r²SCAN+rVV10": 5.76, "RPBE": 5.51}, "top_layer's_d_band_centre_from_the_Fermi_level_eV": {"PBEsol": {"Pt": -2.26}}, "largest_Hirshfeld_moment_of_an_atom_muB": {"PBEsol": 0.0, "r²SCAN+rVV10": 0.37, "RPBE": 0.0}}, "free_atom": {"moment_muB": {"PBEsol": 5.0, "r²SCAN+rVV10": 5.0, "RPBE": 5.0}}, "notes_on_the_results": {"doubts": ["For the clean slab, the program warned in RPBE that it couldn't rule out a lower magnetic state.", "The clean slab is magnetic in r²SCAN+rVV10 (up to 0.37 μB on an atom), but not in PBEsol and RPBE. That magnetism may be an error of the functional, which its values then carry."]}, "run_times": ["r²SCAN+rVV10 relaxation of a bulk metal in the DFT code (1 atoms): 10 s on 8 vCPUs (AMD EPYC).", "r²SCAN+rVV10 relaxation of a clean slab (64 atoms): 1,357 s on 16 vCPUs (AMD EPYC).", "PBEsol relaxation of a bulk metal in the DFT code (1 atoms): 7 s on 8 vCPUs (AMD EPYC).", "PBEsol relaxation of a clean slab, 2 runs (64 atoms): 146 to 614 s each on 16 vCPUs (Intel Xeon).", "search for sites and paths on the learned potential PET-OMat-S v1.0.0 (65 atoms): 119 s on 8 vCPUs (AMD EPYC).", "PBEsol single points that steer the search in the DFT code, 3 runs (65 atoms): 10 to 13 s each on one H100.", "search for sites and paths on the learned potential PET-OMat-S v1.0.0, corrected to the DFT points so far, 2 runs (65 atoms): 98 to 158 s each on 8 vCPUs (AMD EPYC).", "PBEsol points that settle a minimum, and its search for lower states, in the DFT code, 2 runs (65 atoms): 28 s each on one H100.", "PBEsol points that settle a saddle, and its search for lower states, in the DFT code (65 atoms): 33 s on one H100.", "PBEsol single point of a clean slab, with the search for lower states, in the DFT code (64 atoms): 325 s on 16 vCPUs (Intel Xeon).", "PBEsol states of a free atom in the DFT code (1 atoms): 10 s on 8 vCPUs (AMD EPYC).", "PBEsol single points for the adatom's vibrations in the DFT code, 2 runs (65 atoms): 28 to 34 s each on one H100.", "r²SCAN+rVV10 single point of a clean slab, with the search for lower states, in the DFT code (64 atoms): 622 s on 16 vCPUs (Intel Xeon).", "r²SCAN+rVV10 states of a free atom in the DFT code (1 atoms): 38 s on 8 vCPUs (AMD EPYC).", "r²SCAN+rVV10 points that settle a minimum, and its search for lower states, in the DFT code, 2 runs (65 atoms): 45 to 57 s each on one H100.", "r²SCAN+rVV10 points that settle a saddle, and its search for lower states, in the DFT code (65 atoms): 58 s on one H100.", "RPBE relaxation of a bulk metal in the DFT code (1 atoms): 8 s on 8 vCPUs (AMD EPYC).", "RPBE relaxation of a clean slab, 2 runs (64 atoms): 55 to 2,091 s each on 16 vCPUs (AMD EPYC, Intel Xeon).", "RPBE single point of a clean slab, with the search for lower states, in the DFT code (64 atoms): 738 s on 16 vCPUs (AMD EPYC).", "RPBE states of a free atom in the DFT code (1 atoms): 13 s on 8 vCPUs (AMD EPYC).", "RPBE points that settle a minimum, and its search for lower states, in the DFT code, 2 runs (65 atoms): 27 to 28 s each on one H100.", "RPBE points that settle a saddle, and its search for lower states, in the DFT code (65 atoms): 34 s on one H100."]}